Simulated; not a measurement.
{"title": "The residual resistivity of TaN (WC type) with Al on sites of Ta, 2.9 for each 100 of all its sites, which is 6% of its Ta sites", "composition, at.%": {"Ta": 47.1, "N": 50.0, "Al": 2.9}, "the perfect crystal": "TaN (WC type), P-6m2 (187)", "series": ["The residual resistivity of TaN (WC type) with Al on sites of Ta", "The residual resistivity of TaN (WC type) with defects, about 3 for each 100 of all the crystal's sites", "The residual resistivity of nitrides with Al on sites of the other element, about 3 for each 100 of all the crystal's sites"], "method": "The Kubo–Greenwood formula, summed by our own script on the levels and velocities of plane-wave PAW DFT in VASP 6.6.1, in r²SCAN, PBEsol and LDA, all on structures that PBEsol relaxed at 520 eV on 2×2×2 k-points. Each method has one self-consistent run on each cell, on 8 other inequivalent k-points, at 400 eV, with a Gaussian smearing of 0.1 eV and the PBE PAW datasets N, Al and Ta. The runs have no spin, and no moments were tried. A periodic cell conducts perfectly by itself, so each one's conductivity, as a mean over directions, was summed with an added scattering rate η of 0.1 to 0.5 eV (a Lorentzian's half width), and fitted to 1/(ρ + aη) + cη. The result is the cells' mean ρ, and the extrapolation is our own. The atoms are at rest, so it leaves out phonons, as well as grain boundaries, surfaces, spin–orbit coupling and localisation beyond the cell.", "structures found by": "Three supercells of different shapes each had 102 Ta and 102 N sites. In each, 6 random Ta atoms were replaced by Al. Each cell was shaken and relaxed on the learned potential PET-MAD, and PBEsol then relaxed its atoms and its cell. The disorder is frozen in, and wasn't annealed. We didn't calculate whether the crystal would hold so much, or would hold it in this form, so a real film may instead have other defects, clusters or a second phase.", "our tests": "We compared about 680 of our results with about 3 defects for each 100 sites, in PBEsol, with the dilute limit by another method and program, which they needn't match exactly. In hosts with ample carriers, about 530 defects with no spin gave a median of 0.99 times that limit, with four fifths between 0.78 and 1.22 times, and all between 0.3 and 2.5. Another 70 weak scatterers, whose limit is under 5 µΩ·cm, gave 0.8 to 2.3 times, and 34 that were run with spin 0.2 to 1.9. In semimetals and other hosts with few carriers, 46 gave 0.1 to 3.3 times. That leaves out the cases that we call unresolved and ten whose guests lay in another place, and no larger amount was compared. The functionals share these errors, so their spread is no bound on them.", "lab check": "This method narrowly passed its lab check on crystals. r²SCAN (or PBEsol, for three with moments) was off by a factor of 1.32 on average, where our limit for passing is 1.35, against the measured residual resistivities of 21 crystals with 2 to 26% of vacancies or solutes. It gave 0.6 to 1.3 times the measured value, but 3.5 times for one nitride whose perfect crystal is unstable. It put in the right order all ten pairs that differ only in amount, and whose measured values differ by over 20%. None had interstitials or exchanged atoms, and none was of NiAl, TiN, Ru, Mo, Rh or Ir.", "doubts": ["Some of these results are doubtful; see the notes after them."], "results": {"r²SCAN": {"the residual resistivity, in µΩ·cm": 442, "the same from each cell alone, µΩ·cm": [481, 284, 560], "the same from η of 0.2 to 0.6 eV, µΩ·cm": 455, "the same for the perfect crystal, which should give zero, µΩ·cm": 268.8, "states at the Fermi level, per eV and atom": 0.21}, "PBEsol": {"the residual resistivity, in µΩ·cm": 404, "the same from each cell alone, µΩ·cm": [447, 247, 519], "the same from η of 0.2 to 0.6 eV, µΩ·cm": 415, "the same for the perfect crystal, which should give zero, µΩ·cm": 179.2, "states at the Fermi level, per eV and atom": 0.24, "the perfect crystal's states there": 0.033}, "LDA": {"the residual resistivity, in µΩ·cm": 401, "the same from each cell alone, µΩ·cm": [452, 248, 501], "the same from η of 0.2 to 0.6 eV, µΩ·cm": 411, "the same for the perfect crystal, which should give zero, µΩ·cm": 178.3, "states at the Fermi level, per eV and atom": 0.25, "the perfect crystal's states there": 0.033}}, "the methods' range, as % of their mean": 10, "the resistivity over the number of defects for each 100 of all the sites, µΩ·cm": {"r²SCAN": 150, "PBEsol": 140, "LDA": 140}, "each element's rough share of the states at the Fermi level within the atoms' spheres, in r²SCAN, %": {"Ta": 88, "N": 10, "Al": 1}, "the relaxed cells, in PBEsol": {"density, g/cm³": 14.6, "the perfect crystal's density, g/cm³": 15.2, "swelling over the perfect crystal with as many sites, % by volume (unsure by 0.5 points or more)": -0.6, "the largest principal strain of any cell against the perfect crystal, at equal volumes, % (unsure by up to 2 points)": 0.1, "rms move of the atoms from their sites, Å": 0.01, "shortest and typical distance from an atom of the first element to the nearest of the second, Å": {"Al–Al": [4.03, 4.63], "Al–Ta": [2.81, 2.84], "Al–N": [2.16, 2.2], "Ta–Ta": [2.85, 2.86], "Ta–N": [2.18, 2.2], "N–N": [2.81, 2.85]}}, "the first cell": {"vectors, Å": [[8.755, 0.0, -8.592], [5.836, 10.11, 5.728], [7.295, -7.582, 8.59]], "atoms, Å": [["N", 1.46, 0.85, 1.45], ["N", 7.29, -4.21, 7.13], ["N", 5.84, -1.68, 4.27], ["N", 4.37, 0.85, -1.44], ["N", 4.37, 0.85, 1.43], ["N", 4.37, 0.83, 4.3], ["N", 10.21, -4.21, 4.29], ["N", 10.21, -4.22, 7.13], ["N", 2.91, 3.37, 1.45], ["N", 8.75, -1.68, 1.43], ["N", 8.75, -1.69, 4.3], ["N", 8.75, -1.69, 7.16], ["N", 7.3, 0.85, -4.31], ["N", 7.3, 0.84, -1.41], ["N", 7.29, 0.84, 1.43], ["N", 7.29, 0.84, 4.29], ["N", 7.29, 0.84, 7.16], ["N", 5.84, 3.37, 1.43], ["N", 5.84, 3.37, 4.3], ["N", 4.38, 5.9, 4.32], ["N", 13.13, -4.21, 1.44], ["N", 13.14, -4.21, 4.26], ["N", 5.84, 3.36, -1.42], ["N", 11.68, -1.69, -1.41], ["N", 11.67, -1.69, 1.42], ["N", 11.67, -1.68, 4.29], ["N", 11.67, -1.68, 7.16], ["N", 11.67, -1.68, 10.0], ["N", 10.21, 0.85, -4.29], ["N", 10.21, 0.85, -1.44], ["N", 10.21, 0.84, 1.43], ["N", 10.22, 0.84, 4.3], ["N", 10.21, 0.84, 7.16], ["N", 10.22, 0.84, 10.0], ["N", 8.75, 3.37, -1.41], ["N", 8.75, 3.37, 1.43], ["N", 8.75, 3.37, 4.3], ["N", 8.75, 3.37, 7.16], ["N", 7.29, 5.9, 1.44], ["N", 7.29, 5.9, 4.3], ["N", 7.3, 5.9, 7.16], ["N", 16.06, -4.21, 1.45], ["N", 8.75, 3.36, -4.32], ["N", 14.59, -1.69, -1.41], ["N", 14.59, -1.68, 1.43], ["N", 14.59, -1.69, 4.3], ["N", 14.59, -1.69, 7.15], ["N", 13.13, 0.83, -1.44], ["N", 13.13, 0.84, 1.43], ["N", 13.13, 0.84, 4.29], ["N", 13.13, 0.84, 7.16], ["N", 13.13, 0.84, 10.0], ["N", 5.83, 8.43, 4.32], ["N", 11.67, 3.37, -4.3], ["N", 11.67, 3.37, -1.43], ["N", 11.68, 3.37, 1.44], ["N", 11.68, 3.37, 4.29], ["N", 11.68, 3.37, 7.16], ["N", 11.67, 3.36, 10.03], ["N", 10.21, 5.9, -1.43], ["N", 10.21, 5.9, 1.43], ["N", 10.21, 5.9, 4.3], ["N", 10.21, 5.9, 7.16], ["N", 10.21, 5.9, 10.01], ["N", 8.75, 8.43, 4.3], ["N", 2.92, -1.68, 1.43], ["N", 17.52, -1.69, 1.43], ["N", 17.51, -1.68, 4.29], ["N", 16.05, 0.84, 1.43], ["N", 16.05, 0.84, 4.3], ["N", 16.05, 0.84, 7.16], ["N", 8.76, 8.43, 1.43], ["N", 14.59, 3.37, -1.43], ["N", 14.59, 3.37, 1.41], ["N", 14.6, 3.38, 4.32], ["N", 14.6, 3.37, 7.16], ["N", 14.59, 3.37, 10.03], ["N", 8.75, -6.73, 7.14], ["N", 13.13, 5.9, -1.43], ["N", 13.14, 5.9, 1.41], ["N", 13.14, 5.89, 4.32], ["N", 13.13, 5.9, 7.16], ["N", 7.29, -4.21, 4.3], ["N", 11.67, 8.43, 1.43], ["N", 5.83, -1.68, -1.43], ["N", 5.83, -1.68, 1.43], ["N", 18.97, 0.85, 4.32], ["N", 11.67, 8.43, -1.44], ["N", 17.5, 3.37, 1.44], ["N", 17.51, 3.38, 4.28], ["N", 17.51, 3.37, 7.18], ["N", 11.68, -6.74, 4.29], ["N", 16.05, 5.9, 1.42], ["N", 16.05, 5.9, 4.29], ["N", 10.21, -4.21, 1.45], ["N", 14.59, 8.43, -1.44], ["N", 8.75, -1.69, -4.29], ["N", 8.75, -1.69, -1.43], ["N", 20.43, 3.37, 4.3], ["N", 14.59, -6.73, 1.42], ["N", 13.12, -4.23, -1.42], ["N", 11.68, -1.69, -4.31], ["Al", 8.77, -5.05, 8.6], ["Al", 11.68, -5.04, -0.03], ["Al", 7.28, 2.53, -2.9], ["Al", 13.11, -2.55, -2.85], ["Al", 11.67, -0.01, 11.45], ["Al", 14.58, 5.06, 2.88], ["Ta", 7.3, -7.57, 8.59], ["Ta", 5.82, -5.05, 5.74], ["Ta", 4.38, -2.53, 2.88], ["Ta", 16.04, 2.53, 11.46], ["Ta", 2.91, 0.02, 0.0], ["Ta", 2.91, 0.0, 2.86], ["Ta", 8.76, -5.05, 2.86], ["Ta", 8.75, -5.05, 5.74], ["Ta", 7.3, -2.54, 0.0], ["Ta", 7.29, -2.52, 2.87], ["Ta", 7.28, -2.53, 5.73], ["Ta", 13.13, -7.58, 2.86], ["Ta", 5.85, 0.02, -2.87], ["Ta", 5.83, 0.0, 0.0], ["Ta", 5.84, 0.0, 2.87], ["Ta", 5.83, -0.02, 5.73], ["Ta", 4.36, 2.53, -0.01], ["Ta", 4.37, 2.54, 2.86], ["Ta", 2.93, 5.06, 2.86], ["Ta", 11.68, -5.05, 2.84], ["Ta", 11.68, -5.05, 5.72], ["Ta", 10.22, -2.55, -2.86], ["Ta", 10.22, -2.54, -0.01], ["Ta", 10.21, -2.53, 2.86], ["Ta", 10.22, -2.54, 5.73], ["Ta", 10.21, -2.54, 8.59], ["Ta", 8.75, 0.0, -5.73], ["Ta", 8.75, 0.0, -2.87], ["Ta", 8.75, 0.0, 0.0], ["Ta", 8.76, 0.0, 2.86], ["Ta", 8.75, -0.01, 5.73], ["Ta", 8.76, 0.0, 8.6], ["Ta", 7.29, 2.53, -0.02], ["Ta", 7.29, 2.53, 2.86], ["Ta", 7.29, 2.52, 5.73], ["Ta", 13.12, -2.54, 8.59], ["Ta", 5.83, 5.07, 2.86], ["Ta", 5.83, 5.06, 5.73], ["Ta", 14.59, -5.03, -0.01], ["Ta", 14.59, -5.05, 2.86], ["Ta", 13.14, -2.54, -0.01], ["Ta", 13.13, -2.54, 2.86], ["Ta", 13.14, -2.54, 5.72], ["Ta", 11.67, -0.02, -2.87], ["Ta", 11.67, -0.01, -0.01], ["Ta", 11.68, 0.0, 2.86], ["Ta", 11.68, 0.0, 5.73], ["Ta", 11.67, 0.0, 8.6], ["Ta", 10.21, 2.53, -5.74], ["Ta", 10.2, 2.53, -2.87], ["Ta", 10.21, 2.53, -0.01], ["Ta", 10.22, 2.53, 2.86], ["Ta", 10.22, 2.53, 5.73], ["Ta", 10.21, 2.52, 8.6], ["Ta", 8.75, 5.04, -2.87], ["Ta", 8.76, 5.05, 0.0], ["Ta", 8.75, 5.06, 2.86], ["Ta", 8.75, 5.06, 5.73], ["Ta", 8.76, 5.06, 8.61], ["Ta", 7.28, 7.58, 2.86], ["Ta", 7.29, 7.6, 5.73], ["Ta", 16.05, -2.54, 0.0], ["Ta", 16.06, -2.53, 2.86], ["Ta", 14.6, -0.01, 0.0], ["Ta", 14.6, 0.0, 2.86], ["Ta", 14.6, -0.01, 5.73], ["Ta", 14.59, 0.0, 8.59], ["Ta", 13.13, 2.52, -2.86], ["Ta", 13.14, 2.53, 0.0], ["Ta", 13.15, 2.54, 2.86], ["Ta", 13.14, 2.53, 5.73], ["Ta", 13.13, 2.52, 8.6], ["Ta", 13.13, 2.52, 11.46], ["Ta", 11.67, 5.05, -2.87], ["Ta", 11.68, 5.06, 0.0], ["Ta", 11.69, 5.06, 2.86], ["Ta", 11.68, 5.06, 5.73], ["Ta", 11.67, 5.06, 8.6], ["Ta", 10.21, 7.58, 0.0], ["Ta", 10.22, 7.59, 2.87], ["Ta", 10.21, 7.59, 5.73], ["Ta", 17.53, 0.0, 2.86], ["Ta", 17.51, 0.01, 5.72], ["Ta", 16.04, 2.53, 0.0], ["Ta", 16.06, 2.54, 2.87], ["Ta", 16.06, 2.54, 5.72], ["Ta", 16.06, 2.53, 8.59], ["Ta", 14.59, 5.06, 0.02], ["Ta", 14.6, 5.06, 5.72], ["Ta", 13.13, 7.59, -2.88], ["Ta", 13.13, 7.58, 0.0], ["Ta", 13.14, 7.58, 2.86], ["Ta", 18.96, 2.53, 2.87], ["Ta", 18.96, 2.53, 5.72], ["Ta", 17.5, 5.06, 2.87], ["Ta", 16.05, 7.58, 0.01]]}, "notes_on_the_results": {"doubts": ["In r²SCAN, PBEsol and LDA the cells differ so much that the value is over 15% unsure.", "The perfect crystal should give zero, but gives 270 µΩ·cm in r²SCAN, 180 µΩ·cm in PBEsol and 180 µΩ·cm in LDA, as the fit can take low transitions between a crystal's own bands for scattering. So the method may not resolve this value, which could be much too high.", "The perfect crystal has few or slow carriers, which so few k-points sample poorly, so with few or weak defects the value may be off severalfold."]}, "run_times": ["relaxations with the learned potential PET-MAD, and not DFT, 4 runs (204 atoms): 29 to 33 s each on 4 vCPUs (AMD EPYC).", "PBEsol relaxation, in VASP, 4 runs (204 atoms): 914 to 2,420 s each on 32 vCPUs (AMD EPYC).", "r²SCAN single point with optical matrix elements, in VASP, 6 runs (204 atoms): 843 to 1,695 s each on 32 vCPUs (AMD EPYC, Intel Xeon).", "PBEsol single point with optical matrix elements, in VASP, 6 runs (204 atoms): 705 to 1,326 s each on 32 vCPUs (AMD EPYC, Intel Xeon).", "LDA single point with optical matrix elements, in VASP, 6 runs (204 atoms): 591 to 1,338 s each on 32 vCPUs (AMD EPYC, Intel Xeon)."]}